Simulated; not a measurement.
{"fragment": "Ru(CO)4", "formula": "RuC4O4", "covered_by": "H*, 10 in the cell, or 9.8 a nm²", "face": "Ru(0001)", "about": "Part of a network of reactions for the thermal atomic layer deposition of Ru on itself. The slab was cut from the crystal at rev-vdW-DF2's lattice (a = 2.711, c = 4.276 Å), and is 6.4 Å thick, with its lowest 50% of atoms held. In rev-vdW-DF2's tests of this slab with Cl, CO and an adatom, a finer k-mesh than the energies' moved an energy of adsorption by up to 0.01 eV (0.5%), a wider cell (where the site was the same) by 0.01 eV (0.6%), and more held layers by 0.07 eV (3.3%), where the percentages are of those energies' mean size.", "method": "Plane-wave PAW DFT in our DFT code. rev-vdW-DF2 made the structures and vibrations, from starts that learned potentials proposed, and r²SCAN+rVV10, optB88-vdW and RPBE are single points on those structures. optB88-vdW is close kin to rev-vdW-DF2, so their agreement shows little. RPBE has no dispersion, so it binds large fragments too weakly, to the slab and to each other. A star marks what is adsorbed. Energies are electronic, with no zero-point energy unless they say so. PET-MAD ran with D3 dispersion. The slab is Ru64, with its lowest 32 atoms held, in a cell of 1.02 nm² by 25 Å, with a dipole correction. Its k-mesh is 2×2 shifted for structures and 3×3 shifted for energies, which are extrapolated from a Gaussian smearing of 0.2 eV. Each energy had a search for lower electronic states. rev-vdW-DF2's also tested for a magnet, and the other methods have spin only where it found one. In a bond or a structure the slab's atoms are marked (s) and the layer's (l), and z is from the slab's highest atom under the layer alone. Atoms count as bonded within 1.22 times the sum of their covalent radii plus 0.1 Å, and hollows of different stacking aren't told apart. Wavenumbers are with the slab held still, so by the reduced mass the stretch of a bond to one of its atoms is too low, by up to about half where that atom is much the lighter. The layer is held still too, so the stretch of a heavy atom's bond to one of its light atoms can be several times too low. The layer's copies are spectators, and whatever the equation names is added to them. Every structure has that same count, which stay whole on the slab but are arranged anew, and its energy is taken against the layer alone, as its own search arranged it, which needn't be the lowest way. What is added can squeeze the spectators into the rest of a small cell, which can cost more than on a wide face at this coverage. Only a metal atom that is added, bare or in a complex, may bond to spectators, and not if one of its ligands is their like. Any other bond to one counts as another species, and so as another step. Whether such a layer would form, or last at a process's temperature, isn't tested here.", "the_layer_alone_in_rev-vdW-DF2": {"copies_by_their_bonds": {"H to 3 Ru": 10}}, "known_errors": ["Against 9 binding energies of H, O and small molecules on Ru, Rh and Ir, derived from measurements, the mean absolute error was 0.33 eV (29% of the mean size) in rev-vdW-DF2, 0.49 (43%) in r²SCAN+rVV10, 0.33 (29%) in optB88-vdW and 0.29 (25%) in RPBE. In rev-vdW-DF2, all of them were too strong. RPBE's error is mostly that of NH₃ and two alkanes, which it binds too weakly or not at all. In rev-vdW-DF2, 7 differences between them of over 0.2 eV (0.61 on average) were 25% off, and 100% had the right sign. So rev-vdW-DF2 missed our pass mark (0.2 eV and 25%, with differences under 50% off and 85% right in sign). Trends between faces are barely tested. No measured case had a halogen, a precursor or a large ligand, or was on Mo or a compound.", "In all 26 whole reactions that were checked against tabulated enthalpies (of metal halides, carbonyls and RuO₄), all four methods put the way from the gaseous precursor to the film too far uphill, by a mean 1.6 to 1.9 eV a molecule (47% to 57% of the mean size). Their spread doesn't show this error, and how it's shared among the steps is unknown.", "That check is of clean faces. Among spectators only two values were checked, water's binding among O on Ru and CO's barrier to burning among O on Rh (with 0.44 of a layer, against the measured 0.5), and the mean absolute error was 0.18 eV (20% of the mean size) in rev-vdW-DF2, 0.33 (37%) in r²SCAN+rVV10, 0.18 (21%) in optB88-vdW and 0.27 (30%) in RPBE. These are too few for a pass.", "A lower arrangement may exist. A fragment that is no step's reactant has seldom had such a start.", "Of 161 random states and tops on covered faces, a search twice as long from another seed found one lower by over 0.1 eV for 29 (18%), by 1.12 eV at most, and only a higher one for 25. It found one for 1 of the 2 that had none.", "In 14 random cases with no spin in the narrower cells, VASP's r²SCAN+rVV10 gave the saddles' heights over their two ends within 0.008 eV of this program's on average (1.0% of their mean size), and 0.04 eV at worst."], "search": "The learned potential PET-MAD relaxed 56 starts, and then 32 changes to the lowest. The starts brought the free molecule down onto the layer or into a hole in it, or took its poses from the clean face, so a lower form may lie behind a barrier. Some were set aside, as it broke up (8 starts). Another learned potential relaxed the lowest again. DFT relaxed 6 of the proposed structures. The given state is from one that was taken from the path of a step.", "reaction": "Ru(CO)4(g) → Ru(CO)4*", "its_energy_eV": {"covered": {"rev-vdW-DF2": -3.54, "r²SCAN+rVV10": -4.02, "optB88-vdW": -3.42, "RPBE": -1.76, "range": "2.26 eV, 71% of their mean size (0.60 eV without RPBE)", "signs": "agree"}, "clean": {"rev-vdW-DF2": -4.19, "r²SCAN+rVV10": -4.85, "optB88-vdW": -3.91, "RPBE": -2.11}}, "rise_from_the_clean_face_eV": {"rev-vdW-DF2": 0.64, "r²SCAN+rVV10": 0.83, "optB88-vdW": 0.48, "RPBE": 0.36, "range": "0.47 eV, 81% of their mean size (0.35 eV without RPBE)", "signs": "agree"}, "entrance": "PET-MAD pressed the molecule through the layer onto the slab and lifted it off in several ways, and DFT relaxed only the highest point of the lowest one or two, with the height of its centre held and springs that keep its bonds from stretching far, which can raise it. A point whose layer then moved by over 0.8 Å is passed over, so the easiest way in may be lower. It lay 3.8 Å from the slab, and at -0.46 eV against the free molecule in rev-vdW-DF2. So no clear barrier over the gas was seen, but the potential may hide one further in.", "in_rev-vdW-DF2": {"bonded": "Ru to 3 Ru; C to 1 Ru; C to 3 Ru; Ru to a spectator's H", "bonded_on_the_clean_face": "Ru to 3 Ru; C to 2 Ru (×2); O to 1 Ru (×2); C to 3 Ru", "bonds_to_the_slab_Å": {"Ru1–Ru(s)": [2.66, 2.76, 3.0], "C2–Ru(s)": [2.05], "C6–Ru(s)": [2.05, 2.07, 2.13]}, "own_bonds_Å": {"Ru1–C2": 2.03, "C2–O3": 1.19, "Ru1–C4": 1.92, "C4–O5": 1.15, "Ru1–O7": 2.31, "C6–O7": 1.24, "Ru1–C8": 1.89, "C8–O9": 1.15}, "bader_charge_e": -0.48, "bader_charges_e": {"Ru1": 0.72, "C2": 0.74, "O3": -1.1, "C4": 0.98, "O5": -1.08, "C6": 0.46, "O7": -1.06, "C8": 0.95, "O9": -1.09}, "work_function_eV": {"the_layer_alone": 5.28, "with_it": 5.59}, "wavenumbers_cm-1": "42 50 55 75 82 96 111 155 189 214 235 320 361 365 374 382 406 412 433 455 490 503 557 1460 1740 1987 2034", "to_the_nearest_spectators_Å": ["Ru1–H(l) 1.96", "C8–H(l) 2.92", "C2–H(l) 2.99"], "structure_Å": "Ru1 0.00 0.00 2.28; C2 1.38 -1.47 2.04; O3 2.03 -2.18 2.73; C4 0.92 0.56 3.87; O5 1.51 0.84 4.81; C6 -1.65 1.99 1.36; O7 -1.50 1.74 2.56; C8 -1.11 -1.23 3.19; O9 -1.75 -1.99 3.78; Ru(s) -1.59 -1.11 -0.01; Ru(s) 1.10 -1.16 0.04; Ru(s) -0.25 1.23 -0.06; Ru(s) -3.00 1.22 0.00; Ru(s) -1.62 3.56 0.03; H(l) 1.01 1.37 1.31; H(l) -2.95 -1.89 1.02; H(l) 1.08 -4.27 1.03"}, "doubts": ["Some of these results are doubtful; see the notes after them."], "notes_on_the_results": {"doubts": ["Ru(CO)4* has a ligand that touches its Ru only by another atom than the usual C, which is 2.74 Å away.", "On PET-MAD 8 of 56 starts of Ru(CO)4* broke up, so it may split where it reaches the slab, as most of those starts put it in a ready hole in the layer. Its state is only the lowest that stayed whole.", "Ru(CO)4* on the clean face has a ligand that touches its Ru only by another atom than the usual C, which is 2.64 Å away.", "In rev-vdW-DF2 1 of 5 starts of Ru(CO)4* on the clean face didn't stay as they were. The lowest of those became Ru(CO)3* + CO*, 0.22 eV above the given state, which may be short-lived.", "On PET-MAD 18 of 112 starts of Ru(CO)4* on the clean face broke up, so it may split as it lands. Its state is only the lowest that stayed whole."]}, "run_times": ["a search for a fragment's layers with the learned potential PET-MAD (88 atoms): 776 s on 16 vCPUs (AMD EPYC).", "anneals by molecular dynamics, and relaxations with a learned potential, and not DFT (74 atoms): 102 s on one shared H100.", "relaxations with a learned potential, and not DFT, 2 runs (74 to 83 atoms): 1 to 2 s each on one shared H100.", "rev-vdW-DF2 relaxation of a slab in our DFT code, 10 runs (74 to 83 atoms): 25 to 583 s each on 16 vCPUs (AMD EPYC, Intel Xeon).", "rev-vdW-DF2 single point on a slab in our DFT code, with a search for lower electronic states, 6 runs (74 to 83 atoms): 26 to 603 s each on 16 vCPUs (AMD EPYC, Intel Xeon).", "a search for a fragment's poses with the learned potential PET-MAD (73 atoms): 1,491 s on 16 vCPUs (AMD EPYC).", "a search for a fragment's poses among spectators with the learned potential PET-MAD (83 atoms): 741 s on 16 vCPUs (AMD EPYC).", "r²SCAN+rVV10 single point on a slab in our DFT code, with a search for lower electronic states, 3 runs (74 to 83 atoms): 211 to 566 s each on 16 vCPUs (AMD EPYC, Intel Xeon).", "optB88-vdW single point on a slab in our DFT code, with a search for lower electronic states, 3 runs (74 to 83 atoms): 56 to 111 s each on 16 vCPUs (AMD EPYC, Intel Xeon).", "RPBE single point on a slab in our DFT code, with a search for lower electronic states, 3 runs (74 to 83 atoms): 45 to 83 s each on 16 vCPUs (AMD EPYC, Intel Xeon).", "rev-vdW-DF2 force constants of an adsorbate by finite differences in our DFT code, 2 runs (83 atoms): 616 to 674 s each on 16 vCPUs (AMD EPYC, Intel Xeon).", "rev-vdW-DF2 relaxation with a molecule's height held in our DFT code, with the learned potential PET-MAD choosing the steps, 2 runs (83 atoms): 282 to 588 s each on 16 vCPUs (Intel Xeon)."]}